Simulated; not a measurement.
{"formula": "Rb3Y3TiSe8", "space_group": "R-3m", "property": "band gap", "method": {"name": "HSE06, without phonons or spin–orbit coupling, but for the values that name the coupling", "program": "dft", "known_error": "In our tests on 150 semiconductors to which it gave 1 to 4 eV, HSE06 missed the measured gap by 0.3 eV on average, and was up to about 1 eV too narrow in ionic ones."}, "notes": ["The change that spin–orbit coupling makes to the gap is from HSE06 made self-consistent with it.", "In our tests on 16 gaps under 4 eV, HSE06 with the coupling was 0.2 eV narrower than measured on average, and it can be 1 eV narrower in an ionic crystal."], "values": {"band_gap_eV": 1.77, "gap_type": "direct", "valence_top_at": "Γ", "conduction_bottom_at": "Γ", "least_direct_gap_eV": 1.77, "band_gap_with_spin_orbit_eV": 1.62, "least_direct_gap_with_spin_orbit_eV": 1.62}, "structure": {"cell": {"a": 8.122, "c": 24.168}, "sites": [["Rb", "9d", 0.5, 0, 0.5], ["Y", "9e", 0.5, 0, 0], ["Ti", "3a", 0, 0, 0], ["Se", "6c", 0, 0, 0.2671], ["Se", "18h", 0.1539, 0.8461, 0.0619]], "relaxed_in": "r²SCAN+rVV10", "starting_structure": "a calculated one from the Alexandria database"}, "ground_state": {"method": "r²SCAN+rVV10", "program": "dft", "energy_above_hull_meV_per_atom": 45, "band_gap_eV": 1.12, "magnetic_order": "none"}, "run_times": {"this_property": ["HSE06 single point with band energies, 2 runs (15 atoms, bands at 2 k-points): 36 s (16 k-points) and 1.7 min (50 k-points) on 16 vCPUs (Intel Xeon).", "r²SCAN+SOC single point with band energies (15 atoms, 16 k-points, with a search for the band edges over many further k-points): 15 s on 16 vCPUs (Intel Xeon).", "HSE06+SOC single point (15 atoms, 16 k-points): 1.8 min on 32 vCPUs (Intel Xeon).", "r²SCAN single point, 2 runs (15 atoms): 10 s (25 k-points) and 20 s (108 k-points) on 4 vCPUs (Intel Xeon).", "r²SCAN single point with band energies (15 atoms, 25 k-points, bands at 35 k-points): 10 s on 16 vCPUs (Intel Xeon).", "r²SCAN single point with band energies (15 atoms, 25 k-points, bands at 3 k-points): 30 s on 4 vCPUs (Intel Xeon).", "Together these used 1.8 vCPU-hours."]}}